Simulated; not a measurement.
{"formula": "NiAu2InO6", "space_group": "C2/c", "property": "magnetic ordering temperature, exchange couplings and magnons", "method": {"name": "r²SCAN+U (U = 2.4 eV on Ni) fit to collinear orders' energies, with a classical Monte Carlo", "program": "The DFT code and UppASD 6.0.2", "known_error": "On oxides and fluorides with a U it was mostly too low, and came within a quarter of the measured ordering temperature for 7 of 9 in our first test but only 1 of 11 in a second, where it gave 0.1 to 2 times the measured one, and it was far too high for a ferromagnetic iodide."}, "notes": ["The couplings are from the energies of collinear orders, with the relaxed crystal held. 16 runs were made, in cells of up to 40 atoms. The k-meshes have 40 to 80 points.", "The magnons are from linear spin-wave theory without anisotropy.", "The Curie–Weiss temperature is much rougher than an ordering temperature, and can have the wrong sign where couplings compete.", "A coupling's neighbours are the number of such pairs that an atom of its first site has, on average.", "With the same couplings, quantum spins S would have mean-field and Curie–Weiss temperatures (S + 1)/S times as large as these classical ones.", "With a U the couplings and magnons may still be too strong. Classical spins order too low, which can hide that in the temperature.", "The values leave out spin–orbit coupling.", "The remaining notes are on the crystal's structure and ground state.", "In our tests on oxides, the gap in r²SCAN with a U missed measured ones by 0.5 eV on average, and was about as often too wide as too narrow.", "r²SCAN+U can choose the wrong magnetic order, or give one to a crystal that really has none."], "caution": "Some of these results are doubtful; see the notes after them.", "values": {"neel_temperature_K": 16, "mean_field_temperature_K": 25, "curie_weiss_temperature_K": -0.056, "model_keeps_the_order": true, "magnon_bandwidth_meV": 20, "fastest_magnon_speed_km_per_s": 5.9, "slowest_magnon_speed_km_per_s": 2.5, "mean_spins_with_what_they_induce_μB": {"Ni": 1.0}, "chief_couplings": [{"pair": "Ni–Ni", "distance_Å": 3.3, "neighbours": 2, "spins": "opposed", "J_meV": -1.64}, {"pair": "Ni–Ni", "distance_Å": 6.23, "neighbours": 2, "spins": "parallel", "J_meV": 1.64}]}, "structure": {"cell": {"a": 11.729, "b": 7.213, "c": 5.767, "beta": 103.47}, "sites": [["Ni", "4e", 0, 0.1113, 0.25], ["Au", "8f", 0.247, 0.363, 0.2502], ["In", "4e", 0, 0.6642, 0.25], ["O", "8f", 0.077, 0.3064, 0.1314], ["O", "8f", 0.084, 0.0788, 0.6315], ["O", "8f", 0.1781, 0.3863, 0.7213]], "relaxed_in": "r²SCAN+U (U = 2.4 eV on Ni)", "starting_structure": "a calculated one from the Alexandria database"}, "ground_state": {"method": "r²SCAN+U", "program": "dft", "energy_above_hull_meV_per_atom": 59, "magnetic_order": "antiferromagnetic"}, "notes_on_the_results": {"notes": ["They are fitted to E = −Σ J e·e over pairs of unit vectors, so a positive J favours parallel spins. There are 7 couplings, out to 7.4 Å, which take in those of longer bonds. Of the couplings, 5 are too small to tell from none, and taken as none. The fit misses the energies by 0.19 meV per spin, where those energies span 6.6 meV per spin. So large a misfit could hide weak couplings that matter, so the results are rough.", "All of one atom's couplings add up to: Ni +6.56 meV. In such a sum each counts as positive where it favours this order. In the model, parallel spins lie 3.3 meV per spin above this order, with the structure held.", "In the model this order is stable against every small turn, so no spiral, canting or other order lies lower.", "The remaining notes are on the crystal's structure and ground state.", "The crystal's relaxation moved far from the starting structure."]}, "run_times": {"this_property": ["r²SCAN+U single point, 16 runs (spin-polarised): from 15 s (20 atoms, 80 k-points) to 79 s (40 atoms, 42 k-points) on 16 vCPUs (AMD EPYC), summing to 10 min.", "UppASD, classical Heisenberg Monte Carlo temperature scan with the model's ground state and spin waves (4 spins and 8 couplings per cell, supercells of some thousands of spins): 25 s on 16 vCPUs (AMD EPYC).", "Together these used 2.9 vCPU-hours."]}}